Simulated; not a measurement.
{"formula": "SrMg3Br8", "space_group": "R-3m", "property": "band gap", "method": {"name": "HSE06, without phonons or spin–orbit coupling, but for the values that name the coupling", "program": "dft"}, "notes": ["The change that spin–orbit coupling makes to the gap is from HSE06 made self-consistent with it."], "values": {"band_gap_eV": 5.12, "gap_type": "direct", "valence_top_at": "Γ", "conduction_bottom_at": "Γ", "least_direct_gap_eV": 5.12, "band_gap_with_spin_orbit_eV": 4.99, "least_direct_gap_with_spin_orbit_eV": 4.99}, "structure": {"cell": {"a": 8.04, "c": 18.771}, "sites": [["Sr", "3a", 0, 0, 0], ["Mg", "9e", 0.5, 0, 0], ["Br", "6c", 0, 0, 0.2537], ["Br", "18h", 0.1514, 0.8486, 0.5857]], "relaxed_in": "r²SCAN+rVV10", "starting_structure": "a calculated one from the Alexandria database"}, "ground_state": {"method": "r²SCAN+rVV10", "program": "dft", "energy_above_hull_meV_per_atom": 57, "band_gap_eV": 4.63, "magnetic_order": "none"}, "notes_on_the_results": {"notes": ["The remaining notes are on the crystal's structure and ground state.", "The crystal's relaxation began in space group C2/m with 12 atoms in the primitive cell, and ended within 0.03 Å of the higher symmetry of space group R-3m."], "on_the_method": {"known_error": "In our tests on ten ionic halides to which it gave 4 to 6 eV, HSE06 was 1.1 to 2.6 eV narrower than the measured band gap."}}, "run_times": {"this_property": ["HSE06 single point with band energies, 2 runs (12 atoms, bands at 3 k-points): 13 s (16 k-points) and 16 s (12 k-points) on 16 vCPUs (Intel Xeon).", "r²SCAN+SOC single point with band energies (12 atoms, 24 k-points, with a search for the band edges over many further k-points): 12 s on 16 vCPUs (Intel Xeon).", "HSE06+SOC single point (12 atoms, 12 k-points): 36 s on 16 vCPUs (Intel Xeon).", "r²SCAN single point, 2 runs (12 atoms): 10 s (3×3×3 k-mesh) and 25 s (5×5×5 k-mesh) on 4 vCPUs (Intel Xeon).", "r²SCAN single point with band energies (12 atoms, 3×3×3 k-mesh, bands at 76 k-points): 4 s on 16 vCPUs (AMD EPYC).", "r²SCAN single point with band energies (12 atoms, 3×3×3 k-mesh, bands at 5 k-points): 6 s on 4 vCPUs (Intel Xeon).", "Together these used 24 vCPU-minutes."]}}